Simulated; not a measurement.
{"formula": "RaGeTeO6", "space_group": "P-6c2", "property": "relaxed structure and formation energy", "method": {"name": "r²SCAN", "program": "dft", "known_error": "On oxides and halides in our tests, it missed measured formation enthalpies by 0.07 eV per atom and volumes by 1% on average."}, "notes": ["A learned potential took the relaxation's first steps, and DFT finished it. No distortion of lower symmetry was looked for, except any that an order of spins or orbitals brings, so the crystal may be unstable against one.", "The values with spin–orbit coupling rest on a further run, with no atom moved. All the others leave it out.", "The hull is built from a list of measured and predicted phases of these elements, in the same method. Most of those were relaxed by a learned potential and then loosely by DFT, which in a few left the potential's cell as it was.", "Our list of phases has no other structure of this formula, so none was compared.", "Nearly all the compounds of Ra from which the hull is built are copies of like elements' compounds, so a missing competing phase is likelier than usual.", "Radium has no stable isotope, so this crystal is radioactive.", "The gap in r²SCAN is typically 20 to 30% too narrow, by our tests."], "structure": {"cell": {"a": 5.125, "c": 12.038}, "sites": [["Ra", "2b", 0, 0, 0.25], ["Ge", "2c", "1/3", "2/3", 0], ["Te", "2e", "2/3", "1/3", 0], ["O", "12l", 0.0038, 0.3912, 0.0905]], "relaxed_in": "r²SCAN", "before_relaxation": {"source": "a guess, made by putting other elements into another crystal's structure, with its cell estimated from like compounds, by learned potentials and a fit to DFT's volumes", "space_group": "P-6c2", "cell": {"a": 5.184, "c": 11.8}, "sites": [["Ra", "2b", 0, 0, 0.25], ["Ge", "2c", "1/3", "2/3", 0], ["Te", "2e", "2/3", "1/3", 0], ["O", "12l", 0.0064, 0.3938, 0.0925]]}}, "values": {"formation_energy_eV_per_atom": -1.928, "energy_above_hull_meV_per_atom": 0, "cohesive_energy_eV_per_atom": 4.67, "band_gap_eV": 3.63, "gap_is_direct": false, "least_direct_gap_eV": 3.94, "density_g_per_cm3": 6.33, "volume_Å3_per_atom": 15.21, "magnetic_order": "none", "formation_energy_with_spin_orbit_eV_per_atom": -1.919, "band_gap_with_spin_orbit_eV": 3.58, "least_direct_gap_with_spin_orbit_eV": 3.9, "dimensions_of_bonding": 3, "is_polar": false, "nearest_neighbours_Å": {"Ge–O": 1.91, "Te–O": 1.94, "Ra–O": 2.77}, "neighbours": {"Ra": "6 O at 2.77 Å [RaO₆ trigonal prism; 6 more O at 3.67 Å]", "Ge": "6 O at 1.91 Å [GeO₆ octahedron, angles 80 to 100°]", "Te": "6 O at 1.94 Å [TeO₆ octahedron, angles 79 to 100°]", "O": "1 Ge at 1.91 Å, 1 Te at 1.94 Å (Ge–O–Te 101°) and 1 Ra at 2.77 Å"}, "lowest_mixture_of_other_formulas": [{"formula": "RaTeO4", "space_group": "Pbcn", "share_of_atoms": 0.667, "formation_energy_eV_per_atom": -1.898, "structure_is_by_analogy": true}, {"formula": "GeO2", "space_group": "P4_2/mnm", "share_of_atoms": 0.333, "formation_energy_eV_per_atom": -1.818, "structure_is_from": "the Materials Project"}], "energy_above_that_mixture_meV_per_atom": -56}, "notes_on_the_results": {"notes": ["Through its 6 O, Ra shares corners with 6 Ge and 6 Te. Through its 6 O, Ge shares edges with 3 Te, and corners with 6 Ra. Through its 6 O, Te shares edges with 3 Ge, and corners with 6 Ra.", "The formation energy is relative to bcc Ra, diamond Ge, trigonal Te and O₂ molecules.", "The relaxed crystal is itself among the listed phases, one built by analogy with a form of BaGeTeO₆.", "No moments survive from a start with parallel spins.", "The band gap is indirect, from K to Γ. The least direct gap lies at Γ."]}, "run_times": {"relaxation_and_ground_state": ["The learned potential PET-MAD, first guess at the structure, which DFT may not use (18 atoms): 16 s on 4 vCPUs (AMD EPYC).", "r²SCAN single point, 3 runs (18 atoms): from 22 s (32 k-points) to 82 s (50 k-points, spin-polarised) on 4 vCPUs (Intel Xeon), summing to 2.5 min.", "r²SCAN relaxation (18 atoms, 50 k-points, 7 steps): 2.5 min on 4 vCPUs (Intel Xeon).", "r²SCAN single point with band energies, 2 runs (18 atoms, 50 k-points): 34 s (bands at 12 k-points) and 70 s (bands at 36 k-points) on 4 vCPUs (Intel Xeon).", "r²SCAN+SOC single point with band energies (18 atoms, 32 k-points, bands at 10 k-points): 70 s on 16 vCPUs (Intel Xeon).", "Together these used 47 vCPU-minutes."]}}